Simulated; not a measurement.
{"formula": "NaLiNb2Se4", "space_group": "P-3m1", "property": "band gap", "method": {"name": "HSE06, without phonons or spin–orbit coupling, but for the values that name the coupling", "program": "dft", "known_error": "In our tests on 27 semiconductors to which it gave under 1 eV, HSE06 missed the measured gap by 0.2 eV on average."}, "notes": ["HSE06's band edges were sought on its k-mesh, at points where the ground state's bands lie at or near their edges, and where its own levels pointed to a narrower gap. So a place that symmetry doesn't fix is usually taken from those bands, and is only rough.", "Coordinates of k are in the reciprocal axes of the conventional cell."], "structure": {"cell": {"a": 3.545, "c": 14.196}, "sites": [["Na", "1a", 0, 0, 0], ["Li", "1b", 0, 0, 0.5], ["Nb", "2c", 0, 0, 0.2623], ["Se", "2d", "1/3", "2/3", 0.1463], ["Se", "2d", "1/3", "2/3", 0.3785]], "relaxed_in": "r²SCAN", "starting_structure": "a calculated one from the Open Quantum Materials Database"}, "values": {"band_gap_eV": 0.97, "gap_type": "indirect", "valence_top_at": "Γ", "conduction_bottom_at": "near k = (0.17, 0.17, 0)", "least_direct_gap_eV": 1.59, "least_direct_gap_at": "H", "band_gap_with_spin_orbit_eV": 0.97}, "ground_state": {"method": "r²SCAN", "program": "dft", "energy_above_hull_meV_per_atom": 1, "band_gap_eV": 0.69, "magnetic_order": "none"}, "notes_on_the_results": {"notes": ["Spin–orbit coupling doesn't change the gap in r²SCAN on this structure, and so is taken not to change HSE06's."]}, "run_times": {"this_property": ["HSE06 single point with band energies (8 atoms, 144 k-points, bands at 3 k-points): 29 s on 16 vCPUs (AMD EPYC).", "HSE06 single point (8 atoms, 144 k-points): 18 s on 16 vCPUs (AMD EPYC).", "r²SCAN+SOC single point with band energies (8 atoms, 144 k-points, with a search for the band edges over many further k-points): 12 s on 16 vCPUs (AMD EPYC).", "Together these used 16 vCPU-minutes.", "Of these, the runs added for a study of the band edges with spin–orbit coupling (methods run: r²SCAN+SOC) used 3.2 vCPU-minutes.", "A calculation may also rest on runs that weren't added for it."]}}